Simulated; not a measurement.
{"formula": "Sc5Ga2Si", "space_group": "I4/mcm", "property": "magnetic ordering temperature, exchange couplings and magnons", "method": {"name": "r²SCAN linear response, with a classical Monte Carlo", "program": "The DFT code and UppASD 6.0.2"}, "notes": ["The spins are turned slightly, with all the electrons free to relax, and the energy is mapped on E = −Σ J e·e over pairs of unit vectors, so a positive J favours parallel spins.", "The Curie–Weiss temperature is much rougher than an ordering temperature, and can have the wrong sign where couplings compete.", "A coupling's neighbours are the number of such pairs that an atom of its first site has, on average.", "An element's sites are numbered as they come in the structure."], "caution": "Some of these results are doubtful; see the notes after them.", "values": {"curie_temperature_K": 30, "mean_field_temperature_K": 37, "curie_weiss_temperature_K": 37, "model_keeps_the_order": true, "magnon_bandwidth_meV": 162, "mean_spins_with_what_they_induce_μB": {"Sc1": 0.17, "Sc2": 0.19}, "chief_couplings": [{"pair": "Sc2–Sc2", "distance_Å": 3.07, "neighbours": 1, "J_meV": 2.58}, {"pair": "Sc2–Sc2", "distance_Å": 3.35, "neighbours": 1, "J_meV": 0.46}, {"pair": "Sc2–Sc2", "distance_Å": 3.47, "neighbours": 2, "J_meV": 0.12}, {"pair": "Sc2–Sc2", "distance_Å": 3.76, "neighbours": 1, "J_meV": 0.3}, {"pair": "Sc2–Sc2", "distance_Å": 3.8, "neighbours": 4, "J_meV": 0.44}, {"pair": "Sc2–Sc2", "distance_Å": 5.03, "neighbours": 1, "J_meV": 0.78}, {"pair": "Sc2–Sc2", "distance_Å": 5.44, "neighbours": 2, "J_meV": 0.55}, {"pair": "Sc2–Sc2", "distance_Å": 5.68, "neighbours": 2, "J_meV": -0.39}, {"pair": "Sc2–Sc2", "distance_Å": 5.68, "neighbours": 2, "J_meV": 0.21}, {"pair": "Sc2–Sc2", "distance_Å": 6.81, "neighbours": 1, "J_meV": 0.48}, {"pair": "Sc1–Sc2", "distance_Å": 3.28, "neighbours": 8, "J_meV": 0.66}]}, "structure": {"cell": {"a": 7.186, "c": 12.574}, "sites": [["Sc", "4c", 0, 0, 0], ["Sc", "16l", 0.1648, 0.6648, 0.1494], ["Ga", "8h", 0.3712, 0.8712, 0], ["Si", "4a", 0, 0, 0.25]], "relaxed_in": "r²SCAN", "starting_structure": "a calculated one from the Alexandria database"}, "ground_state": {"method": "r²SCAN", "program": "dft", "energy_above_hull_meV_per_atom": 49, "magnetic_order": "ferromagnetic", "kind_of_order_is_decided_in_this_method": false}, "notes_on_the_results": {"notes": ["No d or f shell in it has a moment of over 0.25 μB, so the model takes the atoms with the largest moments for its spins. Such moments needn't act as rigid spins, so its temperatures may be far off.", "In this calculation it is a metal.", "All of one atom's couplings add up to: Sc1 +9.53, Sc2 +9.54 meV. The model fades them out between 12 and 24 Å, and each sum is of the faded ones, though the chief couplings are given whole. Couplings that aren't listed change these sums markedly.", "In the model this order is stable against every small turn, so no spiral, canting or other order lies lower.", "Moments this small change their size as they turn, which the model leaves out, so the temperatures may be wrong by a factor of two or more. Couplings that oppose this order cancel 34% of those that favour it. The Monte Carlo's figure is sensitive to errors in that share.", "The magnons are from linear spin-wave theory without anisotropy, and the stiffness D of ħω = Dq² is 437 meV Å², the geometric mean of three principal values that run from 320 to 510. That is an exchange stiffness A of 0.99 pJ/m. But the long waves depend too much on distant couplings for that to be given as a value. The higher magnons would be broadened by the electrons' spin flips. The model holds these small moments at a fixed size, so its magnons may be far off.", "The response is on a k-mesh of 343 points, with a smearing of 0.1 eV.", "A metal's distant couplings converge slowly. In our test on 142 metals of up to 16 atoms, by the force theorem, a k-mesh 1.5 times as fine, with the couplings faded out by 36 Å, changed the mean-field temperature by a median 1%. It changed those stiffnesses and magnon speeds that we would give as values by a median 3%, and one in ten by over 14%, and it reversed the order's stability against small turns in 9 of the metals.", "The remaining notes are on the crystal's structure and ground state.", "The magnetic order is undecided, since the lowest states are too close to rank with confidence. DFT often gives a metal weak moments that the real one lacks, so this one's may not be real."]}, "run_times": {"this_property": ["r²SCAN single point (16 atoms, 75 k-points, spin-polarised, light settings): 21 s on 4 vCPUs (Intel Xeon).", "r²SCAN single point with exchange couplings (16 atoms, 7×7×7 k-mesh, spin-polarised): 47 min on 16 vCPUs (Intel Xeon).", "UppASD, classical Heisenberg Monte Carlo temperature scan with the model's ground state and spin waves (10 spins and 8,946 couplings per cell, supercells of some thousands of spins): 4.8 min on 4 vCPUs (AMD EPYC).", "Together these used 13 vCPU-hours."]}}